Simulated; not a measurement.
{"formula": "La2Rh2Ga", "space_group": "Cmce", "property": "electric field gradients and quadrupole couplings", "method": {"name": "r²SCAN", "program": "dft", "known_error": "In our tests on 74 crystals, 83 quadrupole couplings of various elements lay typically 10% from the measured ones, and within 25% four times in five, though small ones can be far off."}, "notes": ["The gradients are for atoms at rest. Vzz is the tensor's principal value of largest size. A coupling is the size of eQVzz/h, for the isotope's tabulated quadrupole moment Q (Stone, IAEA, INDC(NDS)-0833, 2021)."], "caution": "Some of these results are doubtful; see the notes after them.", "structure": {"cell": {"a": 5.98, "b": 10.151, "c": 7.257}, "sites": [["La", "8f", 0, 0.1613, 0.4086], ["Rh", "8e", 0.25, 0.4014, 0.25], ["Ga", "4a", 0, 0, 0]], "relaxed_in": "r²SCAN", "starting_structure": "a calculated one from the Open Quantum Materials Database"}, "values": {"sites": {"La": {"Vzz_1e21_V_per_m2": -8.81, "asymmetry": 0.14, "isotope": "139La", "quadrupole_coupling_size_MHz": 43.9, "highest_NQR_line_MHz": 9.38}, "Rh": {"Vzz_1e21_V_per_m2": -10.4, "asymmetry": 0.32}, "Ga": {"Vzz_1e21_V_per_m2": 8.69, "asymmetry": 0.72, "Vzz_axis": "at 87° to its shortest bond (to Rh)", "isotope": "69Ga", "quadrupole_coupling_size_MHz": 35.9, "highest_NQR_line_MHz": 19.5}}}, "ground_state": {"method": "r²SCAN", "program": "dft", "energy_above_hull_meV_per_atom": 20, "magnetic_order": "none"}, "notes_on_the_results": {"notes": ["By Löwdin's projections, Ga's p orbital along the axis of Vzz holds 0.71 electrons, and the two across it 0.81 each on average. These counts move charge from anions to cations, so they compare only between sites with like neighbours, and to about 0.03 electron. In our tests an imbalance of under 0.2 electron followed the gradient poorly.", "At La and Rh, a coarser mesh of k-points may change the gradient by up to a quarter, or by 0.04 × 10²¹ V/m² where it is small.", "The remaining notes are on the crystal's structure and ground state.", "Another structure of this formula, one from Alexandria in space group C2/c, lies 18 meV per atom below the crystal."]}, "run_times": {"this_property": ["r²SCAN single point with electric field gradients, 2 runs (10 atoms): 15 s (896 k-points) and 24 s (1,792 k-points) on 16 vCPUs (AMD EPYC).", "r²SCAN single point (10 atoms, 480 k-points): 40 s on 4 vCPUs (AMD EPYC).", "Together these used 13 vCPU-minutes."]}}